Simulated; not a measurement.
{"formula": "LaZrIn2", "space_group": "Pmmm", "property": "orbital make-up of the electronic states", "method": {"name": "r²SCAN, with Löwdin's projections of the states", "program": "our DFT code", "known_error": "In our tests on 61 crystals, our DFT code and VASP agreed within 0.05 eV on a centre and 1 point on a share nine times in ten, but another choice of orbitals often changes a share by 10 to 60% of itself, and typically moves a centre by 0.1 eV, or by 0.3 for an early metal's d and 0.7 for a metal's p."}, "notes": ["Our DFT code projects the states on free atoms' orbitals, made orthogonal by Löwdin's method, and our own script averages over energy, so counts and shares are approximate.", "A shell's centre is the mean energy of the middle 80% of its filled states, over all its element's atoms, and its marks are the means around their 10% and 90% points. Its count includes its share of the bonds, so a formally empty shell has one too.", "Energies are from the Fermi level, and states are counted down to −12 eV, or −17 for La 5d, Zr 4d, In 5s and In 5p. A shell may have gaps between its marks, so its centre is a mean and needn't be a level. Weight in a distant band can pull a mark far out, and the centre too.", "Densities of states are of both spins, and are converged to about 5%, except beside narrow peaks and in dips. Those at the Fermi level are averaged over about 0.1 eV, so beside a steep edge they take in its tail.", "The rest of the states lies in shells that aren't named, such as most elements' outer s, or in no orbital, as between the atoms. Most metals' empty p shells aren't projected on, so their neighbours' counts and shares take in part of that weight.", "The d shell of La is wide enough to take in part of the neighbours' states, so its weight in the filled states and at the Fermi level can be too high.", "The f shell of La is empty in the free atom, so its count is mixed in from other states, and its weight in the filled states and at the Fermi level depends much on the projection.", "These states are calculated without spin–orbit coupling, which would split In 5p."], "caution": "The crystal's structure or ground state is in some doubt; see the notes after the results.", "values": {"filled_shells": {"La 5d": {"electrons_per_atom": 2.3, "centre_eV": -1.87, "lower_mark_eV": -5.3, "upper_mark_eV": -0.4}, "La 4f": {"electrons_per_atom": 0.1, "centre_eV": -1.08, "lower_mark_eV": -3.2, "upper_mark_eV": -0.2}, "Zr 4d": {"electrons_per_atom": 3.0, "centre_eV": -1.54, "lower_mark_eV": -4.7, "upper_mark_eV": -0.3}, "In 5s": {"electrons_per_atom": 1.1, "centre_eV": -5.76, "lower_mark_eV": -7.6, "upper_mark_eV": -2.9}, "In 5p": {"electrons_per_atom": 2.1, "centre_eV": -2.23, "lower_mark_eV": -5.7, "upper_mark_eV": -0.8}}, "states_at_the_fermi_level_per_eV_per_atom": 0.58, "mean_states_per_eV_per_atom_in_ranges_from_the_fermi_level": {"−1.5 to 0 eV": 0.78, "−0.3 to 0 eV": 0.49, "0 to 0.3 eV": 0.7, "0 to 1.5 eV": 0.81}, "shares_at_the_fermi_level_percent": {"Zr 4d": 38, "La 5d": 26, "In 5p": 23, "La 4f": 5, "In 5s": 4, "the rest": 4}, "states_at_the_fermi_level_per_eV_per_atom_of_its_element": {"La 5d": 0.61, "La 4f": 0.12, "Zr 4d": 0.87, "In 5s": 0.042, "In 5p": 0.27}}, "structure": {"cell": {"a": 3.281, "b": 4.438, "c": 7.138}, "sites": [["La", "1a", 0, 0, 0], ["Zr", "1c", 0, 0, 0.5], ["In", "2t", 0.5, 0.5, 0.2872]], "relaxed_in": "r²SCAN", "starting_structure": "a calculated one from the Alexandria database"}, "ground_state": {"method": "r²SCAN", "program": "our DFT code", "energy_above_hull_meV_per_atom": 72, "magnetic_order": "ferrimagnetic"}, "notes_on_the_results": {"notes": ["Within 1.5 eV of the Fermi level the density of states, per eV and atom and averaged over about 0.1 eV, is highest (1.36) at the upper end of that range. Within 1.5 eV of the Fermi level it is lowest (0.49) at −0.20 eV.", "The remaining notes are on the crystal's structure and ground state.", "DFT often gives a metal weak moments that the real one lacks, so this one's may not be real."]}, "run_times": {"this_property": ["Our DFT code, r²SCAN single point with density of states, 2 runs (8 atoms, 245 k-points, 1,521-point k-mesh for the density of states, spin-polarised): 2.3 to 2.9 min each on 16 vCPUs (Intel Xeon)."]}}